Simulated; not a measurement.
{"formula": "SmFe3(BO3)4", "space_group": "R32", "property": "dielectric response", "method": {"name": "r²SCAN+U (U = 2.5 eV on Fe) finite displacements for the vibrations and the Born charges, by forces and Berry phases, and HSE06 perturbation theory for the electronic permittivity, at 0 K, in its magnetic order", "program": "our DFT code", "known_error": "In our tests of this method on magnetic insulators in which HSE06 gave a value, most of them with a U, the electronic permittivity was typically 5% from the measured one (12 crystals, whose mean errors reached 10%), and the static one typically 7% (15, many measured at room temperature, whose mean errors reached 21%), but no tested crystal had 4f in the core."}, "notes": ["Perturbation theory here doesn't take r²SCAN with spin, so the electronic permittivity is HSE06's, on the same structure.", "The indices and the reflectance, at normal incidence, hold well below the gap and above the vibrations, and the polarisability is by Clausius and Mossotti's relation. A single permittivity is a mean over directions, and the single index and the reflectance follow from the mean electronic permittivity. The principal indices are listed lowest first, and the birefringence is their spread.", "Tensors have x along a and y in the plane of a and b, and a Born tensor is that of the atom at its site's listed position, with a row for each direction of the field. An element's sites are numbered in the structure's order.", "The listed frequencies are harmonic, at Γ and transverse, with each degenerate set given once. Stability away from Γ wasn't calculated.", "The static permittivity is for a cell that keeps its shape, so it leaves out any part from a piezoelectric strain.", "The remaining notes are on the crystal's structure and ground state.", "Sm is calculated as trivalent, with its 4f electrons held in the core, so their moment and levels are left out. Its PAW file is pslibrary's, regenerated with an added f projector that was set by agreement with VASP.", "Sm's empty 4f level may really lie below the conduction band, and narrow the gap.", "In our tests on oxides, the gap in r²SCAN with a U missed measured ones by 0.5 eV on average, and was about as often too wide as too narrow.", "r²SCAN+U can choose the wrong magnetic order, or give one to a crystal that really has none."], "caution": "The crystal's structure or ground state is in some doubt; see the notes after the results.", "values": {"static_permittivity": 18.2, "electronic_permittivity": 3.86, "ionic_permittivity": 14.4, "refractive_index": 1.97, "principal_refractive_indices": [1.91, 1.993, 1.993], "birefringence": 0.083, "reflectance_below_the_gap": 0.106, "electronic_polarisability_Å3_per_formula_unit": 23.6, "static_permittivity_tensor": [[13.3, 0, 0], [0, 13.3, 0], [0, 0, 28.1]], "electronic_permittivity_tensor": [[3.97, 0, 0], [0, 3.97, 0], [0, 0, 3.65]], "born_charges_e": [{"site": "Sm", "mean": 4.03, "tensor": [[3.98, 0, 0], [0, 3.98, 0], [0, 0, 4.11]]}, {"site": "Fe", "mean": 3.83, "tensor": [[3.73, 0, 0], [0, 3.72, 0.06], [0, 0, 4.04]]}, {"site": "B1", "mean": 2.64, "tensor": [[3.62, 0, 0], [0, 3.62, 0], [0, 0, 0.69]]}, {"site": "B2", "mean": 2.47, "tensor": [[3.21, 0, 0], [0, 3.25, 0.13], [0, 0.33, 0.94]]}, {"site": "O1", "mean": -2.15, "tensor": [[-3.25, 0, 0], [0, -1.58, -0.54], [0, -0.5, -1.63]]}, {"site": "O2", "mean": -2.13, "tensor": [[-3.11, 0, 0], [0, -1.65, -0.3], [0, -0.37, -1.63]]}, {"site": "O3", "mean": -2.12, "tensor": [[-2.22, -0.54, -0.72], [-0.6, -2.47, -0.08], [-0.64, -0.07, -1.66]]}], "infrared_active_frequencies_cm-1": [34, 86, 157, 158, 191, 193, 198, 231, 251, 261, 271, 291, 310, 350, 361, 383, 387, 391, 437, 578, 624, 625, 664, 682, 731, 737, 969, 1211, 1234, 1281, 1300], "permittivity_that_each_adds": [5.76, 1.59, 0.01, 0.41, 0.19, 0.24, 0.04, 0.07, 0.54, 0.61, 0.66, 0.49, 0.81, 0.16, 0.28, 0.07, 1.24, 0.14, 0.01, 0.01, 0.0, 0.0, 0.03, 0.22, 0.01, 0.03, 0.0, 0.44, 0.1, 0.01, 0.2], "other_optical_frequencies_cm-1": [177, 300, 470, 633, 952, 988, 1245], "highest_polar_longitudinal_frequency_cm-1": 1427}, "structure": {"cell": {"a": 9.59, "c": 7.614}, "sites": [["Sm", "3a", 0, 0, 0], ["Fe", "9d", 0.4509, 0, 0], ["B", "3b", 0, 0, 0.5], ["B", "9e", 0.5517, 0, 0.5], ["O", "9e", 0.1437, 0, 0.5], ["O", "9e", 0.4083, 0, 0.5], ["O", "18f", 0.0241, 0.8119, 0.1835]], "relaxed_in": "r²SCAN+U (U = 2.5 eV on Fe)", "starting_structure": "a measured one from the Crystallography Open Database"}, "ground_state": {"method": "r²SCAN+U", "program": "our DFT code", "energy_above_hull_meV_per_atom": 16, "magnetic_order_without_4f_moments": "antiferromagnetic"}, "notes_on_the_results": {"notes": ["Of the 14.4 that the ions add to the mean permittivity, 5.76 comes from the vibration at 34 cm⁻¹ (kinetic energy 44% O, 42% Sm and 13% Fe), 1.59 from that at 86 cm⁻¹ (55% Sm, 26% O and 17% Fe) and 1.24 from that at 387 cm⁻¹ (77% O and 18% Fe). The polar vibrations' mean frequency, weighted by what each adds and taken over inverse squares, is 52 cm⁻¹.", "The lowest optical vibration's kinetic energy is 44% O, 42% Sm and 13% Fe, and the highest one's 73% B and 27% O.", "For comparison, the crystal was relaxed again and calculated wholly in PBEsol, with a U of 3.5 eV on Fe. Its volume there is 0.3% smaller. Its gap on the k-mesh is then 2.08 eV. That gives a mean electronic permittivity of 4.80 and no firm static one, with the lowest vibration at 28 cm⁻¹. That relaxation, and any run in PBEsol with phonons or Berry phases, count in this record's times, but not in its values.", "The remaining notes are on the crystal's structure and ground state.", "Learned potentials relaxed some other structures of this formula and put them higher, and DFT didn't calculate them, so one may still be lower."]}, "run_times": {"this_property": ["Our DFT code, r²SCAN+U finite-difference Γ-point phonons with their ground state (40 atoms, 50 k-points, spin-polarised): 47 min on 16 vCPUs (Intel Xeon).", "Our DFT code, r²SCAN+U single point with Berry-phase polarisation, 25 runs (40 atoms, 4×4×4 k-mesh, spin-polarised): 13 s to 2.3 min each on 16 vCPUs, summing to 36 min.", "Our DFT code, HSE06 single point (40 atoms, 3×3×3 k-mesh, spin-polarised): 3.2 min on 16 vCPUs (AMD EPYC).", "Our DFT code, HSE06 DFPT permittivity and Born charges with their ground state (40 atoms, 3×3×3 k-mesh, spin-polarised): 35 min on 32 vCPUs (Intel Xeon).", "Our DFT code, PBEsol+U single point (40 atoms, 3×3×3 k-mesh, spin-polarised): 32 s on 4 vCPUs (AMD EPYC).", "Our DFT code, PBEsol+U single point (40 atoms, 108 k-points, spin-polarised): 25 s on 16 vCPUs (AMD EPYC).", "Our DFT code, PBEsol+U relaxation (40 atoms, 3×3×3 k-mesh, spin-polarised, 5 steps): 45 s on 16 vCPUs (AMD EPYC).", "Our DFT code, PBEsol+U single point with band energies, 2 runs (40 atoms, 108 k-points, spin-polarised): 57 s (bands at 28 k-points) and 75 s (bands at 43 k-points) on 16 vCPUs (AMD EPYC).", "Our DFT code, PBEsol+U DFPT Γ-point phonons, permittivity and Born charges with their ground state (40 atoms, 50 k-points, 72-point k-mesh for the field's response in a reduced basis, spin-polarised): 48 min on 16 vCPUs (AMD EPYC).", "Together these used 55 vCPU-hours."]}}